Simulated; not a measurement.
{"formula": "TlNiMnSe3", "space_group": "P2_1/m", "property": "magnetic ground state among collinear orders", "method": {"name": "r²SCAN", "program": "dft", "known_error": "On metals of V to Ni other than oxides and halides in our tests, it told rightly whether a magnet has a net moment or is an antiferromagnet in 82 of 96, made strong magnets' net moments 14% too large on average, and gave moments to 13 of 22 that have no magnetic order. Its competing phases and elements may have used any of our builds. Put on one zero, their energies agreed within 0.13 meV per atom in nine of ten, but about one magnetic run in fifty ended in another state."}, "notes": ["The moments are spins alone, and a site's is that within a sphere whose radius is about 0.4 of its atom's shortest bond.", "A label such as Se1 counts that element's sites, in the structure's order.", "The values with spin–orbit coupling rest on a further run, with no atom moved and the spins started along c. All the others leave it out.", "The polarisation is averaged over about 0.1 eV.", "Moments that are too large can reverse the polarisation's sign, as they do in iron.", "In our tests r²SCAN made most magnetic metals' net moments too large, a few by over half. A weak moment can be several times too large, and even a large one may not be real.", "Without a U, r²SCAN can turn an insulating sulfide or selenide with moments into a metal, as r²SCAN did GaV₄S₈ in our tests, though most such metals had no gap in HSE06 either."], "caution": "Some of these results are doubtful; see the notes after them.", "structure": {"cell": {"a": 7.859, "b": 3.712, "c": 10.328, "beta": 111.88}, "sites": [["Tl", "2e", 0.0186, 0.25, 0.2974], ["Ni", "2e", 0.5195, 0.25, 0.5911], ["Mn", "2e", 0.477, 0.25, 0.1549], ["Se", "2e", 0.3208, 0.25, 0.8809], ["Se", "2e", 0.6724, 0.25, 0.4279], ["Se", "2e", 0.7294, 0.25, 0.8238]], "relaxed_in": "r²SCAN", "starting_structure": "a calculated one from the Open Quantum Materials Database"}, "values": {"magnetic_order": "ferrimagnetic", "kind_of_order_is_decided_in_this_method": true, "net_moment_μB_per_formula_unit": 2.25, "magnetisation_T": 0.19, "site_moments_μB": {"Ni": -1.0, "Mn": 3.75, "Se1": -0.14, "Se2": -0.16, "Se3": -0.16}, "spin_polarisation_at_fermi_level_percent": 69, "with_spin_orbit": {"sizes_of_spin_moments_μB": {"Ni": 0.98, "Mn": 3.75, "Se": 0.15}, "net_spin_moment_μB_per_formula_unit": 2.31}, "without_it_on_the_same_k_points": {"sizes_of_spin_moments_μB": {"Ni": 0.99, "Mn": 3.75, "Se": 0.15}, "net_spin_moment_μB_per_formula_unit": 2.28}, "list_of_orders": [{"order": "parallel spins on Mn with Ni opposed", "energy_meV_per_magnetic_atom": 0}, {"order": "spins opposed in none of the Mn–Mn pairs at 3.71 Å, none at 3.83 Å, all at 7.20 Å and none at 7.27 Å", "energy_meV_per_magnetic_atom": 7.8}, {"order": "spins opposed in none of the Mn–Mn pairs at 3.71 Å, all at 3.83 Å, all at 7.20 Å and none at 7.27 Å", "energy_meV_per_magnetic_atom": 12.1}, {"order": "spins opposed in none of the Mn–Mn pairs at 3.71 Å, all at 3.83 Å, none at 7.20 Å and none at 7.27 Å", "energy_meV_per_magnetic_atom": 12.6}, {"order": "spins opposed in all of the Mn–Mn pairs at 3.71 Å, half at 3.83 Å, half at 7.20 Å and half at 7.27 Å", "energy_meV_per_magnetic_atom": 59}]}, "ground_state": {"method": "r²SCAN", "program": "dft", "energy_above_hull_meV_per_atom": 65}, "notes_on_the_results": {"notes": ["By their coarse meshes of k-points, the list's energies can be several meV off.", "Spins are parallel out to 2.58 Å, and opposed in all of the Mn–Ni pairs at 3.21 Å and in none of the Mn–Mn pairs at 3.71 Å.", "This is the lowest state found from 26 collinear starts. The list's distances and energies, per Ni or Mn atom, are from rougher runs with fewer k-points, on the structure relaxed from parallel spins. With the two compared states relaxed and with the full k-points, the best other state whose large spins aren't parallel lies 6.2 meV per Ni or Mn atom higher. The list leaves out further states, from +53 up."]}}